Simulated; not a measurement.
{"formula": "Ti2Mn2IrPtAl2", "space_group": "P-4m2", "property": "magnetic moments under pressure", "method": {"name": "r²SCAN, from cells of slightly less and more volume with the shape and atoms relaxed, at 0 K", "program": "dft", "known_error": "In our tests of r²SCAN on three strongly magnetic metals, the net moment's fall with pressure was within 12% of the measured one in two of them, but three times too small in YFe₂, and in 29 crystals whose d ln m/d ln V was 1 or more, another meta-GGA found no magnetic order in half, and typically differed by a factor of two in the rest."}, "notes": ["The values leave out spin–orbit coupling.", "The remaining notes are on the crystal's structure and ground state.", "r²SCAN can give a metal moments that are too large, or that the real one lacks, and can choose the wrong order."], "values": {"log_moment_slope_with_log_volume": 0.95, "hydrostatic_bulk_modulus_GPa": 180}, "structure": {"cell": {"a": 4.293, "c": 6.101}, "sites": [["Ti", "2g", 0, 0.5, 0.2337], ["Mn", "1a", 0, 0, 0], ["Mn", "1c", 0.5, 0.5, 0.5], ["Ir", "1b", 0.5, 0.5, 0], ["Pt", "1d", 0, 0, 0.5], ["Al", "2g", 0, 0.5, 0.7594]], "relaxed_in": "r²SCAN", "starting_structure": "a calculated one from the Open Quantum Materials Database"}, "ground_state": {"method": "r²SCAN", "program": "dft", "energy_above_hull_meV_per_atom": 28, "magnetic_order": "antiferromagnetic"}, "notes_on_the_results": {"notes": ["With 2% less and more volume (steps of 0.02 in ln V), and the shape and atoms relaxed, in the same magnetic order, the pressure changes by +3.73 and −3.45 GPa, which is a bulk modulus of 180 GPa. Each 1% of volume changes a by 0.30% and c by 0.40%.", "The integral of the spin density's size, which is 0.54 μB per atom, changes by −2.02% when squeezed and by +1.79% when stretched, so d ln m/d ln V is 0.95."]}, "run_times": {"this_property": ["r²SCAN relaxation in a fixed cell, 5 runs (16 atoms, 392 k-points, spin-polarised): from 23 s (1 step) to 54 s (3 steps) on 16 vCPUs (AMD EPYC), summing to 3.3 min."]}}